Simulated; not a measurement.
{"formula": "LiSr3RuO6", "space_group": "R-3c", "property": "refractive index and optical absorption", "method": {"name": "r²SCAN by independent particles, moved to HSE06's gap, without excitons, local fields, phonons or spin–orbit coupling", "program": "dft", "known_error": "We have no test on magnets, and in our tests on 54 other crystals with direct gaps over 1.2 eV, it missed the refractive index measured below the gap by 3% on average."}, "notes": ["In a magnet one shift for all transitions is crude, and those within an ion's own shell, which colour many such crystals, are missing.", "The onsets share the error of HSE06's gap. In our one test on a magnet of a 4d or 5d metal HSE06's gap was about 2 eV wider than the measured one, and in 44 magnetic insulators of 3d metals it missed by 0.7 eV on average.", "Coordinates of k are in the reciprocal axes of the conventional cell.", "The remaining notes are on the crystal's structure and ground state.", "r²SCAN can choose the wrong magnetic order, or give one to a crystal that really has none."], "caution": "The crystal's structure or ground state is in some doubt; see the notes after the results.", "values": {"refractive_index_at_long_wavelengths": 2.12, "electronic_permittivity": 4.47, "refractive_index_at_589_nm": 2.24, "refractive_index_at_589_nm_by_polarisation": {"across c": 2.21, "along c": 2.28}, "birefringence_at_long_wavelengths": 0.044, "birefringence_at_589_nm": 0.071, "abbe_number": 8.9, "onset_of_direct_absorption_at_1_per_μm_eV": 2.93, "onset_above_band_gap_eV": 0.0, "onset_of_direct_absorption_at_10_per_μm_eV": 3.03, "direct_absorption_at_589_nm_per_μm": 0, "efficiency_of_an_ideal_solar_cell_0.5_μm_thick_by_direct_absorption_percent": 4.5}, "structure": {"cell": {"a": 9.643, "c": 11.088}, "sites": [["Li", "6a", 0, 0, 0.25], ["Sr", "18e", 0.3587, 0, 0.25], ["Ru", "6b", 0, 0, 0], ["O", "36f", 0.0216, 0.1739, 0.395]], "relaxed_in": "r²SCAN", "starting_structure": "a calculated one from the Materials Project"}, "ground_state": {"method": "r²SCAN", "program": "dft", "energy_above_hull_meV_per_atom": 0, "magnetic_order": "antiferromagnetic"}, "notes_on_the_results": {"notes": ["Every transition is moved up by 1.31 eV, which makes the least direct gap 2.93 eV, as in HSE06. That is also its band gap.", "The transition across r²SCAN's least direct gap, at the zone-boundary point k = (0.5, 0, 0.5), is weak: its Kane energy 2|p|²/m is 0.10 eV, as a mean over polarisations (0.13 across c and 0.04 along c). No transition at that point up to 3.0 eV higher has a mean Kane energy of 1 eV.", "The polarisations' onsets lie close together: their spread, from where one reaches 1 per μm to where all do, is 0.02 eV.", "Up to 10 eV, the mean ε₂, smoothed, has 5 peaks, of which the lowest in energy and the most prominent are 3.8 at 3.2 eV, 4.3 at 4.3 eV, 4.8 at 7.2 eV and 5.1 at 8.6 eV.", "Sunlight (AM1.5G) offers 2.3 mA/cm² above the band gap of 2.93 eV, of which a film 500 nm thick on a mirror, with no reflection at its front, absorbs 1.9. With only the radiative loss of a perfect absorber with that gap, a film's efficiency would be 4.5%.", "The remaining notes are on the crystal's structure and ground state.", "Without a U, the gap in r²SCAN of a compound with moments on an open d shell can be several times too narrow.", "The ground state leaves out spin–orbit coupling, which is strong on Ru, and can change or remove the moments, and with them the order and any gap."]}, "run_times": {"this_property": ["HSE06 single point with band energies (22 atoms, 3×3×3 k-mesh, bands at 3 k-points, spin-polarised): 48 s on 16 vCPUs (AMD EPYC).", "r²SCAN single point with independent-particle optics, 2 runs (22 atoms, 128 k-points, spin-polarised): 46 s (1 k-point for the optics, 72 empty bands) and 13 min (105 empty bands) on 16 vCPUs (AMD EPYC).", "Together these used 3.8 vCPU-hours."]}}